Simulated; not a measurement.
{"formula": "Lu2Ge2O7", "space_group": "Fd-3m", "property": "electric field gradients and quadrupole couplings", "method": {"name": "r²SCAN", "program": "dft", "known_error": "In our tests on 74 crystals, 83 quadrupole couplings of various elements lay typically 10% from the measured ones, and within 25% four times in five, though small ones can be far off."}, "notes": ["The gradients are for atoms at rest. Vzz is the tensor's principal value of largest size. A coupling is the size of eQVzz/h, for the isotope's tabulated quadrupole moment Q (Stone, IAEA, INDC(NDS)-0833, 2021). A site's number counts its element's sites in the structure's order.", "Spin–orbit coupling is left out, which can move the gradients at and beside Lu. In our tests it moved some heavy elements' by next to nothing, and Bi's in Bi₂Se₃ by over half.", "The remaining notes are on the crystal's structure and ground state.", "The gap in r²SCAN is typically 20 to 30% too narrow, by our tests."], "caution": "Some of these results are doubtful; see the notes after them.", "structure": {"origin_choice": 2, "cell": {"a": 9.815}, "sites": [["Lu", "16c", 0, 0, 0], ["Ge", "16d", 0.5, 0.5, 0.5], ["O", "8a", 0.125, 0.125, 0.125], ["O", "48f", 0.4218, 0.125, 0.125]], "relaxed_in": "r²SCAN", "starting_structure": "a guess, made by putting other elements into another crystal's structure, and relaxing or resizing it with learned potentials"}, "values": {"sites": {"Lu": {"Vzz_1e21_V_per_m2": -29.2, "asymmetry": 0.0, "isotope": "175Lu", "quadrupole_coupling_size_MHz": 2462, "highest_NQR_line_MHz": 528}, "Ge": {"Vzz_1e21_V_per_m2": 1.89, "asymmetry": 0.0, "isotope": "73Ge", "quadrupole_coupling_size_MHz": 8.97, "highest_NQR_line_MHz": 1.5}, "O1": {"Vzz_1e21_V_per_m2": 0.0}, "O2": {"Vzz_1e21_V_per_m2": -6.55, "asymmetry": 0.96, "Vzz_axis": "along ⟨110⟩", "isotope": "17O", "quadrupole_coupling_size_MHz": 4.05, "highest_NQR_line_MHz": 1.08}}}, "ground_state": {"method": "r²SCAN", "program": "dft", "energy_above_hull_meV_per_atom": 0, "magnetic_order": "none"}, "notes_on_the_results": {"notes": ["By Löwdin's projections, O2's p orbital along the axis of Vzz holds 1.79 electrons, and the two across it 1.63 each on average. These counts move charge from anions to cations, so they compare only between sites with like neighbours, and to about 0.03 electron. In our tests an imbalance of under 0.2 electron followed the gradient poorly.", "Where the asymmetry is near 1, Vzz's sign and axis say little."]}, "run_times": {"this_property": ["r²SCAN single point with electric field gradients (22 atoms, 6×6×6 k-mesh): 16 s on 4 vCPUs (AMD EPYC).", "r²SCAN single point (22 atoms, 6×6×6 k-mesh): 23 s on 4 vCPUs (AMD EPYC).", "Together these used 2.6 vCPU-minutes."]}}